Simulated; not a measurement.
{"formula": "Ag2MgGaF7", "space_group": "Imma", "property": "pair of antisites", "of": {"defect": "Ga and Mg on each other's sites", "charge": 0}, "method": {"name": "r²SCAN supercell, relaxed in a fixed cell", "program": "dft", "known_error": "It wasn't checked against measurement; in our tests larger cells changed it by up to 0.52 eV, and may change it by more where the two atoms aren't neighbours or leave their sites."}, "notes": ["Two nearby atoms of unlike elements, from among Ag, Ga and Mg, were exchanged in a supercell of 88 atoms that repeats every 10.6 Å, and all atoms were relaxed in the fixed cell.", "Only the neutral defect was calculated, though in a crystal with a gap a charged one may cost less.", "An element's sites are numbered in the order in which the structure lists them.", "The remaining notes are on the crystal's structure and ground state.", "r²SCAN puts Cu's and Ag's filled d levels too high, so such a compound's gap is typically 1 to 2 eV too narrow, and can close."], "values": {"energy_to_exchange_two_nearby_atoms_eV": 0.34}, "structure": {"cell": {"a": 7.255, "b": 10.188, "c": 7.671}, "sites": [["Ag", "4a", 0, 0, 0], ["Ag", "4c", 0.25, 0.25, 0.25], ["Mg", "4d", 0.25, 0.25, 0.75], ["Ga", "4b", 0, 0, 0.5], ["F", "4e", 0, 0.25, 0.8454], ["F", "8h", 0, 0.0919, 0.2831], ["F", "16j", 0.1882, 0.1141, 0.5744]], "relaxed_in": "r²SCAN", "starting_structure": "a calculated one from the Materials Cloud three-dimensional crystals database, as copied in the data set Massive Atomic Diversity"}, "ground_state": {"method": "r²SCAN", "program": "dft", "energy_above_hull_meV_per_atom": 0, "magnetic_order": "none"}, "notes_on_the_results": {"notes": ["The cheapest pair is Ga–Mg (3.67 Å), whose exchange takes 0.34 eV.", "The mean distance to the atoms that were nearest to each site goes from 1.89 to 1.98 Å with Mg on Ga's site (6 F) and from 1.97 to 1.89 Å with Ga on Mg's site (6 F).", "The crystal's gap in r²SCAN is 2.21 eV, and the swap leaves no level deep in it, and no free electrons or holes. Its filled levels lie up to about 0.2 eV above the valence band.", "The swap is set against the supercell relaxed without it, which lies 0.02 eV under the undistorted crystal. A learned potential (PET-OMat) finds the crystal itself ready to distort, as DFT does, so DFT started from the undistorted crystal. Other minima weren't looked for, and one may be lower. Also relaxed: Ag1–Mg (3.67 Å), 1.59 eV higher; Ag2–Mg (3.84 Å), 1.82 eV higher; Ag2–Ga (3.67 Å), 2.39 eV higher; Ag1–Ga (3.63 Å), 2.76 eV higher; Ag1–Ga (3.84 Å), 3.04 eV higher."]}, "run_times": {"this_property": ["The learned potential PET-OMat, relaxations of a supercell with an antisite pair (88 atoms, 6 defect positions): 91 s on 16 vCPUs (AMD EPYC).", "r²SCAN relaxation in a fixed cell, 7 runs (88 atoms, 9 k-points): from 77 s (13 steps) to 2.8 min (22 steps) on 16 vCPUs (AMD EPYC), summing to 13 min.", "r²SCAN single point, 14 runs (88 atoms): from 27 s to 67 s (both of those: 9 k-points, spin-polarised) on 16 vCPUs (AMD EPYC), summing to 11 min.", "r²SCAN single point, 2 runs (22 atoms): 10 s (36 k-points) and 14 s (4×4×4 k-mesh) on 4 vCPUs (AMD EPYC).", "Together these used 6.7 vCPU-hours.", "Its runs, timed or not, include those on the perfect crystal."]}}